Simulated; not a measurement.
{"material": "amorphous Al₇₂Sr₁₇Si₁₁ oxynitride with 23% N", "family": "silicate glasses and oxynitrides", "design": {"base": "Al", "second": "Si", "second_percent": 11, "third": "Sr", "third_percent": 17, "fourth": null, "fourth_percent": 0, "nitrogen": 23}, "nominal_atomic_percent": {"Al": 31.06, "N": 13.08, "O": 43.79, "Si": 4.74, "Sr": 7.33}, "method": "The learned potential PET-MAD-S 1.6 cooled 6 melts of about 100 atoms (starting temperature 3400 to 3900 K) at 75 to 85 K/ps, with its pressure corrected to DFT's, to 45% of their starting temperature, and then to 300 K in a few ps. r²SCAN+rVV10 then relaxed each glass's atoms and volume at 0 K. Springs kept the hot anions from pairing. So fast a quench leaves more disorder than a real glass has, and the composition may really crystallise or unmix. VASP then calculated the cells in r²SCAN+rVV10 at one k-point, without spin. A cell counts as relaxed if no force is over 0.15 eV/Å. A learned potential proposes how the ions follow a strain or a field, and directions in which it slides are pinned. That can leave one cell's modulus a fifth too high. The moduli are Voigt's averages, an upper bound. Neighbours are counted within 1.32 times the cation's usual distance to its three nearest anions, and their means are over the cations. The mean bond length averages each kind of bond's median. The formation energy is from the elements' crystals and molecules, whose runs had their own cutoff and k-meshes, with no correction. The electrons' responses are plain r²SCAN's. The spectrum is of independent electrons on a finer mesh, with the empty bands raised by HSE06's shift. Tauc's line is fitted where α is 30,000 to 200,000 per cm, and no gap is given where it ends well below the cells' lowest transitions. The index is at 633 nm, from ε∞ in a finite field, with that spectrum's dispersion.", "check_against_measurements": {"summary": "Against measurements on dense films and bulk glasses of oxides and oxynitrides, this method's mean error, and its root-mean-square error in a change, were: density 1% low and 5% (45 cases); Young's modulus 18% low and 21% (29 cases); index 1% high and 3% (34 cases); dielectric constant κ 3% low and 37% (76 cases); Tauc gap 13% low and 23% (31 cases, and 1 with no value). Over amorphous materials of all sorts, they were 1% high and 2% for 50 bond lengths, and 1% high and 13% for 53 coordination numbers. No formation energy or thermal conductivity was compared.", "properties": {"density": {"bar": "met", "least_change_taken_as_resolved": "12%"}, "Young's modulus": {"bar": "missed, with an error in a change of 21% (23% among films), against a bar of 11% and 64% for predicting no change", "least_change_taken_as_resolved": "26%"}, "refractive index": {"bar": "missed, with an error in a change of 4.1% among films, against a bar of 3.5% and 19% for predicting no change", "least_change_taken_as_resolved": "7%"}, "dielectric constant κ": {"bar": "missed, with an error in a change of 37% (45% among films), against a bar of 15% and 90% for predicting no change", "least_change_taken_as_resolved": "57%"}, "Tauc gap": {"bar": "missed, with an error in a change of 23%, against a bar of 9% and 39% for predicting no change", "least_change_taken_as_resolved": "26%"}, "mean bond length": {"bar": "missed, with an error in a change of 2.7% among films, against a bar of 2% and 22% for predicting no change", "least_change_taken_as_resolved": "4%"}, "mean coordination number": {"bar": "missed, with an error in a change of 13% (15% among films), against a bar of 10% and 69% for predicting no change", "least_change_taken_as_resolved": "17%"}}}, "density_g_per_cm3": {"mean": 3.345, "standard_error": 0.04, "cells": 6}, "youngs_modulus_gpa": {"mean": 130.03, "standard_error": 5.374, "cells": 6}, "refractive_index": {"mean": 1.76, "standard_error": 0.011, "cells": 4}, "static_dielectric_constant": {"mean": 9.47, "standard_error": 0.46, "cells": 4}, "tauc_gap_ev": {"mean": 4.841, "standard_error": 0.059, "cells": 4}, "mean_coordination": {"mean": 4.709, "standard_error": 0.035, "cells": 6}, "mean_bond_length_angstrom": {"mean": 2.022, "standard_error": 0.005, "cells": 6}, "formation_energy_ev_per_atom": {"mean": -2.761, "standard_error": 0.003, "cells": 6}, "reuss_lower_bound_on_youngs_modulus_gpa": 119.291, "neighbours": {"Al": {"N": {"number": 1.161, "median_distance_angstrom": 1.86}, "O": {"number": 3.038, "median_distance_angstrom": 1.795}}, "N": {"Al": {"number": 2.769, "median_distance_angstrom": 1.86}, "Si": {"number": 0.538, "median_distance_angstrom": 1.714}, "Sr": {"number": 0.654, "median_distance_angstrom": 2.788}}, "O": {"Al": {"number": 2.156, "median_distance_angstrom": 1.795}, "Si": {"number": 0.267, "median_distance_angstrom": 1.646}, "Sr": {"number": 1.034, "median_distance_angstrom": 2.628}}, "Si": {"N": {"number": 1.5, "median_distance_angstrom": 1.714}, "O": {"number": 2.5, "median_distance_angstrom": 1.646}}, "Sr": {"N": {"number": 1.159, "median_distance_angstrom": 2.788}, "O": {"number": 6.159, "median_distance_angstrom": 2.628}}}, "spectrum": {"note": "Near and below the gap it includes the defect states that so fast a quench leaves.", "photon_energy_ev": [3.8, 4.3, 4.8, 5.3, 5.8, 6.3, 6.8, 7.3, 7.8], "epsilon_2": [0.006, 0.014, 0.057, 0.154, 0.282, 0.489, 0.866, 1.2, 1.595]}, "notes_on_the_results": {"remarks": ["HSE06's highest filled and lowest empty levels at Γ, which may be a defect's, lie 4.36, 3.77, 4.08, 4.19 eV apart in the cells. It puts the six levels on each side of the gap 0.95 eV further apart, on average, than r²SCAN does.", "Tauc's line is fitted to the cells' mean r²SCAN spectrum of independent electrons, raised by that much, where α is 30,000 to 200,000 cm⁻¹. α first reaches 10,000 cm⁻¹ at 5.10 eV and 100,000 cm⁻¹ at 6.50 eV.", "The cells' own indices are 1.785, 1.736, 1.748, 1.771, and those cells' mean density is 3.332 g/cm³."]}, "run_times": ["melt and quench on the learned potential PET-MAD-S 1.6 (with VASP's single points, to correct its pressure), 6 runs (99 to 100 atoms): 2,549 to 2,767 s each on 4 vCPUs (Intel Xeon).", "r²SCAN+rVV10 relaxation in VASP, 6 runs (99 to 100 atoms): 208 to 716 s each on 16 vCPUs (AMD EPYC, Intel Xeon).", "r²SCAN response to a field in VASP, 4 runs (99 to 100 atoms): 747 to 1,230 s each on 16 vCPUs (AMD EPYC, Intel Xeon).", "r²SCAN+rVV10 force constants in VASP, 4 runs (99 to 100 atoms): 644 to 1,065 s each on 16 vCPUs (AMD EPYC, Intel Xeon).", "r²SCAN+rVV10 elastic constants in VASP, 6 runs (99 to 100 atoms): 585 to 1,150 s each on 16 vCPUs (AMD EPYC, Intel Xeon).", "HSE06 levels in VASP, 4 runs (99 to 100 atoms): 82 to 173 s each on 16 vCPUs (AMD EPYC, Intel Xeon).", "r²SCAN optical spectrum in VASP, 4 runs (99 to 100 atoms): 293 to 633 s each on 16 vCPUs (AMD EPYC, Intel Xeon)."]}